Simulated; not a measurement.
{"formula": "Hf2ZrAu6", "space_group": "C2/m", "property": "plasma frequency and Fermi velocity", "method": {"name": "r²SCAN", "program": "The DFT code and BoltzTraP2 26.3.1", "known_error": "In our tests on 28 metals, its plasma frequencies missed the measured ones by 13% in the median and were mostly too high, most of all in the magnets Fe and FeSn, at 1.7 and 2.6 times the measured."}, "notes": ["BoltzTraP2 interpolated the bands from 2738 irreducible k-points. The sums over the Fermi surface are at 300 K, without spin–orbit coupling. The plasma frequency is Drude's, unscreened. All electrons are taken to have one mean free path λ, which isn't calculated. Correlations that make electrons heavier are left out."], "values": {"plasma_frequency_eV": 3.24, "rms_fermi_velocity_1e5_m_per_s": 3.77, "resistivity_times_mean_free_path_1e-16_ohm_m2": 19.1, "lowest_plasma_frequency_eV": 2.88, "highest_plasma_frequency_eV": 3.77, "resistivity_times_mean_free_path_along_best_axis_1e-16_ohm_m2": 13.7, "resistivity_times_mean_free_path_along_worst_axis_1e-16_ohm_m2": 25.4}, "structure": {"cell": {"a": 4.982, "b": 15.663, "c": 4.982, "beta": 119.81}, "sites": [["Hf", "4g", 0, 0.166, 0], ["Zr", "2c", 0, 0, 0.5], ["Au", "4i", 0.3323, 0, 0.1668], ["Au", "8j", 0.168, 0.3338, 0.3341]], "relaxed_in": "r²SCAN", "starting_structure": "a calculated one from the Alexandria database"}, "ground_state": {"method": "r²SCAN", "program": "dft", "energy_above_hull_meV_per_atom": 54, "magnetic_order": "none"}, "notes_on_the_results": {"notes": ["The plasma frequency is 3.77 eV along b, 3.00 at 5° from [10−1] and 2.88 at 5° from [101], with a root mean square of 3.24. On their own k-mesh, these sums have 0.53 states per eV and atom at the Fermi level.", "The resistivity times λ is 13.7 × 10⁻¹⁶ Ω m² along b, 22.2 at 2° from [10−1] and 25.4 at 2° from [101], with a harmonic mean of 19.1."]}, "run_times": {"this_property": ["r²SCAN single point with band energies, 8 runs (9 atoms, 320 k-points): from 15 s (bands at 154 k-points) to 41 s (bands at 1,369 k-points) on 16 vCPUs (AMD EPYC), summing to 3.7 min.", "BoltzTraP2, band interpolation and Boltzmann transport, 4 runs (9 atoms, 4 bands): from 4 s (154 irreducible k-points) to 39 s (2,738 irreducible k-points) on 4 vCPUs (AMD EPYC), summing to 54 s.", "Together these used 63 vCPU-minutes."]}}